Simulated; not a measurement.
{"formula": "HfZrO4", "space_group": "P2_1", "property": "Pockels effect", "method": {"name": "r²SCAN perturbation theory for χ⁽²⁾, the Raman tensors, the Born charges and the vibrations at Γ, in a clamped cell at 0 K and at low optical frequency", "program": "The DFT code, with our own scripts for combining those by Veithen, Gonze and Ghosez's formula", "known_error": "In our tests on ten bulk crystals with gaps over 1.5 eV in r²SCAN, a main entry was typically 16% from the measured one and 0.6 to 1.3 times it, but three or four times off against films of AlN and GaN, and other entries were rougher."}, "notes": ["r is in Voigt's notation, with x, y and z along a, b and c. Symmetry gives the entries that aren't listed, and all change sign in the inverted crystal.", "Each largest value is over all polarisations of the light and directions of the field. The field's sense, which isn't given, is the one that makes r positive, and its parts' signs follow that.", "A field E changes the refractive index n by −n³rE/2.", "The electrons' and the ions' parts are given for the six largest entries only.", "The values leave out spin–orbit coupling.", "The remaining notes are on the crystal's structure and ground state.", "The gap in r²SCAN is typically 20 to 30% too narrow, by our tests."], "structure": {"cell": {"a": 5.051, "b": 5.078, "c": 5.267, "beta": 90.03}, "sites": [["Hf", "2a", 0.2324, 0, 0.032], ["Zr", "2a", 0.2341, 0.5011, 0.4687], ["O", "2a", 0.0367, 0.2498, 0.7327], ["O", "2a", 0.0386, 0.7501, 0.7709], ["O", "2a", 0.428, 0.1387, 0.3662], ["O", "2a", 0.4338, 0.6433, 0.133]], "relaxed_in": "r²SCAN", "starting_structure": "an ordered model of a disordered alloy, made by putting other elements into a structure from the Materials Project or the Crystallography Open Database and relaxing it with the learned potential PET-OMat"}, "values": {"largest_r_pm_per_V": 7.8, "largest_n3r_pm_per_V": 81.3, "largest_n3r_over_the_permittivity_along_the_field_pm_per_V": 3.3, "of_the_largest_r": {"light_polarised": "along c", "field": "along b", "electrons_part_pm_per_V": 0.88, "ions_part_pm_per_V": 6.9, "clamped_permittivity_along_the_field": 24.6, "vibrations_that_give_most": [{"frequency_cm-1": 318, "part_pm_per_V": 2.86, "kinetic_energy": "73% on O and 19% on Zr"}, {"frequency_cm-1": 123, "part_pm_per_V": 2.77, "kinetic_energy": "46% on Hf and 45% on O"}]}, "r_pm_per_V": {"r32": -7.79, "r22": 7.32, "r12": -2.56, "r43": -2.03, "r61": -1.27, "r63": -0.32, "r41": -0.24, "r52": -0.18}, "electrons_parts_pm_per_V": {"r32": -0.88, "r22": 1.44, "r12": -0.46, "r43": -0.88, "r61": -0.48, "r63": -0.06}, "ions_parts_pm_per_V": {"r32": -6.9, "r22": 5.88, "r12": -2.1, "r43": -1.15, "r61": -0.78, "r63": -0.26}, "refractive_indices_for_light_polarised": {"at θ = 2° from z and φ = 180° from x": 2.184, "along b": 2.193, "at θ = 88° from z and φ = 0° from x": 2.244}}, "ground_state": {"method": "r²SCAN", "program": "dft", "energy_above_hull_meV_per_atom": 19, "magnetic_order": "none"}, "notes_on_the_results": {"notes": ["The electrons' response keeps r²SCAN's own gap, which is about 4.6 eV on its k-mesh, though a mesh can miss the band edges. The cell is clamped, as above its acoustic resonances, so the part that a piezoelectric strain adds is left out.", "The product n³r is largest for about the same light and field as r.", "The ratio of n³r to the clamped permittivity along the field is largest for about the same light and field as r."]}, "run_times": {"this_property": ["r²SCAN DFPT Raman tensors and χ⁽²⁾ with their ground state (12 atoms, 3×3×3 k-mesh, 4×4×4 k-mesh for the density and further k-points of its own for the field's response): 33 s on 16 vCPUs (AMD EPYC).", "r²SCAN DFPT Γ-point phonons, permittivity and Born charges with their ground state (12 atoms, 90 k-points, 90-point k-mesh for the density and further k-points of its own for the field's response): 1.8 min on 4 vCPUs (Intel Xeon 6975P-C).", "Together these used 16 vCPU-minutes."]}}